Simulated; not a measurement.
{"film": "amorphous In–Ga–Zn oxide (In:Ga:Zn = 1:1:4)", "defect": "two H in an oxygen vacancy", "method": "Plane-wave PAW DFT in VASP 6.6.1, with the potentials In_d, Ga_d_GW, Zn, O and H, at 450 eV, in a periodic amorphous cell of about 72 metal atoms, made self-consistent at the one k-point (¼, ¼, ¼). Each run begins with a rough one in PBEsol, which in a charged cell gives a BRMIX warning, as it starts from neutral atoms. Every run is a single point at a structure that r²SCAN relaxed in our DFT code, in a cell that a learned potential had quenched. A defect's structure is a minimum from a search about one site. It needn't be the lowest there, nor its charge the stable one. The cell has one defect for about 100 O, and a uniform background cancels any charge. Its O are matched to the perfect film's by the least movement, which also names any vacant site, and a distance from the defect is from the nearest of that site and its H. r²SCAN and LAK are meta-GGAs, and HSE06 is a screened hybrid. A shift is a core electron's binding energy, as XPS sees it, less its element's mean in the perfect cell. An initial-state shift has no hole, and is that of the depth of r²SCAN's 1s level, for the metals too. A shift with the hole comes from the cost in total energy of taking an electron from one atom's O 1s, In 3d, Ga 2p or Zn 2p shell and out of the cell, while the valence electrons relax, without spin, and the atoms and the other core electrons are held. That cost less the 1s level's depth is set against its mean over eight O, or two atoms of that metal, drawn at random from the perfect cell, and the difference is added to the initial-state shift. A defect's cell is aligned with the perfect one on the levels of the half of the atoms that lie furthest from the defect. The atoms described are any hydroxyl's O, the nearest metal to any H on metal and, where electrons are trapped, the nearby metal or pair of metals whose spheres gain most s electrons in r²SCAN. Beside an H, those must also match the metals that hold the electrons in our DFT code. If that leaves no O or no metal, the most changed one is added, which is that within 4 Å whose 1s level the defect moves most, up or down. In, Ga and Zn count as bonded to O within 2.65, 2.35 and 2.5 Å, and to H within 2.45, 2.2 and 2.25, and H to O within 1.3.", "film's_making": "The film is modelled by 6 cubic, periodic and stoichiometric cells of 156 atoms, with no surface and no hydrogen of their own. A learned potential cooled each from a melt, at 10 K/ps from 1,900 to 700 K, at no pressure. 2 more of this film's cells were dropped for beginning to crystallise. r²SCAN relaxed the cells to zero pressure, though a cube keeps a shear stress of about 1 GPa, and aged them: it put a vacancy (neutral, and +2) or a proton at each O, or a hydride beside each metal atom, relaxed, undid that and relaxed again, and kept any form that was over 0.04 eV lower with no O–O or metal–metal bond. A wider search can still find lower ones. A sputtered or ALD film isn't made so, and its structure may differ.", "known_errors": "An initial-state shift can have the wrong sign beside a defect: in our first 450 or so defects, r²SCAN's hole added 0.4 to 1.0 eV at a hydroxyl, and took 0.3 to 1.0 eV from a metal with trapped electrons, 0.2 ± 0.1 from a hydride's metal and 0.1 ± 0.2 from an O beside a vacancy. Beside a charged defect that was alone, with no free carriers, the shifts would be roughly 0.2 eV higher for each positive charge and lower for each negative one, which can be 100% of them, and that isn't added. The few drawn atoms leave the zero of the shifts with a hole unsure by about 0.04 eV, or 8% of a shift of 0.5 eV. In five defects' cells, a cutoff of 600 eV or four k-points moved r²SCAN's shifts by at most 0.01 eV, or 2% of their mean size. Between gases, such shifts were within about 5% of those of PySCF with all electrons, though each metal had only two or three gases. No larger cell was tried, and no second code has repeated a film.", "lab_check": "Against hydroxyls' measured O 1s shifts in eight crystalline hydroxides and oxyhydroxides, r²SCAN's were 14% (0.16 eV) off on average, mostly too small, which passes our bar of 25%. LAK's and HSE06's were 12% off. In amorphous InGaZnO₄, ZnGa₂O₄ and ZnAl₂O₄, seven separations of O 1s from a metal's line, less the same in that metal's own oxide, were 92% (0.23 eV) off in r²SCAN, which misses that bar, though the sources themselves scatter by 0.1 to 0.3 eV. The shifts of metal–metal bonds in GaSe and InSe had the right sign and were 33% too small, but are too few for a test. No shift at a vacancy or a hydride was checked.", "series": "XPS shifts: pairs of H in oxygen vacancies in amorphous In–Ga–Zn oxide (In:Ga:Zn = 1:1:4)", "cell": {"name": "cell 1, site 83", "atoms_with_no_defect": "In12 Ga12 Zn48 O84", "side_Å": 12.49, "film's_density_g/cm³": 5.7}, "charge": "+2", "hydrogen_is": "one H on metal and a hydroxyl", "metals_about_the_vacant_site_in_the_perfect_film": "Ga2Zn", "atoms_within_4_Å_of_the_defect_or_described_below,_by_their_numbers_in_this_cell,_xyz_in_Å": "the vacant site: -0.04 -0.06 -0.05; H 155: 0.00 0.00 0.00; H 156: 0.83 0.46 -3.56; O 114: 0.76 -0.31 -4.15; Ga 17: 1.25 0.67 -1.06; O 127: 0.30 1.71 -2.28; Zn 40: -0.96 -1.62 -0.60; Ga 21: -0.39 0.66 1.75; Zn 53: -1.34 1.39 -3.46; O 78: 2.34 -0.55 -1.78; Zn 27: -0.82 -1.54 -3.94; O 101: 2.52 1.80 -5.06; In 8: 2.59 -0.30 -5.35; Zn 26: 1.65 -2.00 -2.91; O 129: -2.60 -0.21 -0.89; O 131: 0.42 -2.62 0.90; O 83: 2.23 1.81 -0.04; O 93: 0.79 -0.24 2.78; O 110: -0.06 2.40 1.64; O 124: -2.15 0.20 1.99; O 144: -0.99 2.45 -5.03; O 88: -0.29 -2.31 -2.26; Ga 18: 1.59 -1.78 2.09; O 111: -2.26 -0.33 -3.82; O 153: 2.91 -0.94 1.10; In 6: 0.95 3.03 -5.54; In 0: 1.31 3.58 -2.32; Ga 23: -2.97 1.60 -0.72; O 125: 2.53 -2.39 -4.66; O 98: -2.47 -2.74 0.07; Zn 32: 3.21 0.89 1.47; O 140: 1.37 -0.75 5.52; Zn 65: -3.44 -1.27 0.98; Zn 71: 1.61 3.34 0.99; Zn 28: 4.13 2.36 -4.12; O 149: -0.50 -2.60 -5.52; Ga 20: -0.29 -1.33 5.59; O 122: 4.63 0.23 -4.67; O 137: 3.50 3.19 -2.40", "atoms": [{"line": "O 1s of atom 114", "is": "a hydroxyl's O", "neighbours_(and_how_many_O_each_metal_has)": "Zn at 2.01 Å (4 O), In at 2.19 Å (6 O), Zn at 2.28 Å (5 O); H at 0.974 Å", "from_the_defect_Å": 0.97, "in_the_perfect_film": "Zn at 1.97 Å (4 O), Zn at 1.98 Å (4 O), In at 2.08 Å (5 O), Zn at 2.20 Å (5 O)", "moved_from_there_Å": 0.27, "initial-state_shift_in_r²SCAN_eV": 0.2, "of_which_the_change_from_the_perfect_film_eV": 1.04, "shift_with_the_hole_eV": {"r²SCAN": 0.85, "LAK": 0.99, "HSE06": 0.86}}, {"line": "Ga 2p of atom 17", "is": "the nearest metal to an H on metal", "neighbours": "O at 1.79, 1.82 and 1.87 Å; H at 1.77 Å; nearest metal In at 3.18 Å", "from_the_defect_Å": 1.77, "in_the_perfect_film": "O at 1.82, 1.85, 1.85 and 1.86 Å; nearest metal Zn at 3.11 Å", "moved_from_there_Å": 0.08, "initial-state_shift_in_r²SCAN_eV": 0.6, "of_which_the_change_from_the_perfect_film_eV": 0.87, "shift_with_the_hole_eV": {"r²SCAN": 0.41, "LAK": 0.41, "HSE06": 0.47}}], "other_atoms_within_4_Å": {"columns": "the atom (and its neighbours), its distance from the defect in Å, its initial-state shift in r²SCAN, and the change in that from the perfect film, in eV", "rows": ["O 127 (InGaZn) 1.87 0.58 0.61", "Zn 40 (4 O and 1 H, was 4 O) 1.89 0.89 0.82", "Ga 21 (3 O and 1 H, was 4 O) 1.91 0.67 0.84", "Zn 53 (4 O) 2.36 0.27 0.48", "O 78 (InGaZn) 2.55 -0.25 0.18", "Zn 27 (4 O) 2.62 0.09 0.14", "O 101 (In2Zn) 2.62 -0.61 -0.18", "In 8 (6 O, was 5 O) 2.63 -0.28 0.07", "Zn 26 (5 O) 2.67 -0.30 0.15", "O 129 (Ga2Zn2) 2.70 0.72 0.27", "O 131 (GaZn3, was GaZn2) 2.76 0.36 0.62", "O 83 (GaZn3) 2.87 0.19 0.28", "O 93 (Ga2Zn) 2.90 0.29 0.34", "O 110 (GaZn2) 2.91 -0.02 0.32", "O 124 (GaZn3) 2.94 0.62 0.33", "O 144 (In2Zn2) 3.07 0.08 -0.01", "O 88 (Zn4) 3.17 0.21 0.20", "Ga 18 (4 O) 3.17 0.12 0.31", "O 111 (GaZn3) 3.20 0.49 0.22", "O 153 (InGaZn) 3.24 -0.28 0.03", "In 6 (5 O) 3.24 -0.16 -0.06", "In 0 (5 O) 3.40 0.34 0.20", "Ga 23 (4 O) 3.43 0.61 0.27", "O 125 (InZn3) 3.50 -0.06 0.17", "O 98 (Zn4) 3.62 0.18 0.05", "Zn 32 (4 O) 3.64 0.01 0.08", "O 140 (InGaZn) 3.66 -0.56 -0.26", "Zn 65 (5 O) 3.75 0.13 0.03", "Zn 71 (5 O) 3.84 -0.51 0.07", "Zn 28 (5 O, was 4 O) 3.85 -0.10 -0.19", "O 149 (GaZn3) 3.87 0.73 0.01", "Ga 20 (4 O) 3.95 0.11 -0.24", "O 122 (In2Zn2, was In2Zn) 3.97 0.32 -0.01", "O 137 (InZn3) 4.00 0.12 0.03"]}, "initial-state_shifts_in_r²SCAN_of_the_cell's_82_O_other_than_a_hydroxyl's": {"mean_change_from_the_perfect_film_of_the_19_within_4_Å_eV": 0.17, "greatest_eV": {"here": 0.73, "at_the_same_sites_in_the_perfect_film": 0.8}, "number_over_+0.8_eV": {"here": 0, "at_the_same_sites_in_the_perfect_film": 1}}, "rough_addition_to_the_shifts_beside_the_defect_if_it_were_alone,_with_no_background_or_free_carriers,_as_a_point_charge_in_the_film's_calculated_static_permittivity_eV": 0.45, "mean_seconds_for_one_hole_on_16_vCPUs,_with_the_last_two_starting_from_r²SCAN's_orbitals": {"the start in PBEsol": 288, "r²SCAN": 510, "LAK": 612, "HSE06": 3023}, "run_times": ["r²SCAN ground state, with core levels and field gradients, in VASP, 2 runs (156 to 157 atoms): 615 to 739 s each on 16 vCPUs (AMD EPYC).", "single points with a core hole in r²SCAN, then LAK, then HSE06, in VASP, 2 runs (157 atoms): 3,322 to 5,549 s each on 16 vCPUs (AMD EPYC, Intel Xeon).", "LAK ground state, with core levels and field gradients, in VASP (157 atoms): 816 s on 16 vCPUs (AMD EPYC).", "HSE06 ground state, with core levels and field gradients, in VASP (157 atoms): 3,814 s on 16 vCPUs (AMD EPYC)."]}